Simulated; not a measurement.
{"material": "amorphous Sb₂₃As₁₇P₉Se₅₁", "family": "selector and phase-change alloys", "design": {"base": "Se", "second": "P", "second_percent": 9, "third": "As", "third_percent": 17, "fourth": "Sb", "fourth_percent": 23}, "nominal_atomic_percent": {"As": 17.0, "P": 9.0, "Sb": 23.0, "Se": 51.0}, "method": "One cell of this glass, which learned potentials quenched from the melt and DFT then relaxed. One cell's values scatter about the glass's. The melts were cooled under a load, which was chosen to bring six trial glasses near their measured densities. So fast a quench leaves more disorder than a real glass has, and the composition may really crystallise or unmix. VASP then calculated the cells in r²SCAN+rVV10 at one k-point, without spin. A cell counts as relaxed if no force is over 0.15 eV/Å. A learned potential proposes how the ions follow a strain or a field, and directions in which it slides are pinned. That can leave one cell's modulus a fifth too high. The moduli are Voigt's averages, an upper bound. Neighbours are counted within 0.4 Å of the sum of their covalent radii but not across four-membered rings, and their means are over the atoms. The mean bond length averages each kind of bond's median. The formation energy is from the elements' crystals and molecules, whose runs had their own cutoff and k-meshes, with no correction. The electrons' responses are plain r²SCAN's. The spectrum is of independent electrons on a finer mesh, with the empty bands raised by HSE06's shift. Tauc's line is fitted where α is 100,000 to 400,000 per cm. The index is at 1550 nm, from that spectrum alone. The index leaves out the defects' absorption, below the Tauc gap or under 0.25 eV in r²SCAN. A nearly gapless cell's index can be a fifth from the others'.", "check_against_measurements": {"summary": "Against measurements on chalcogenide films and glasses, this method's mean error, and its root-mean-square error in a change, were: density 3% low and 4% (32 cases, and 1 with no value); Young's modulus 14% low and 20% (32 cases); index 7% high and 11% (18 cases); dielectric constant κ 4% high and 24% (8 cases, and 2 with no value); Tauc gap 22% low and 29% (27 cases). Over amorphous materials of all sorts, they were 1% high and 2% for 50 bond lengths, and 1% high and 13% for 53 coordination numbers. Between like materials the Tauc gap did no better than predicting no change. There were too few cases to judge dielectric constant κ. No formation energy or thermal conductivity was compared.", "properties": {"density": {"bar": "met", "least_change_taken_as_resolved": "10%"}, "Young's modulus": {"bar": "missed, with an error in a change of 20%, against a bar of 13% and 44% for predicting no change", "least_change_taken_as_resolved": "22%"}, "refractive index": {"bar": "missed, with an error in a change of 11%, against a bar of 3.5% and 22% for predicting no change", "least_change_taken_as_resolved": "13%"}, "mean bond length": {"bar": "missed, with an error in a change of 2.7% among films, against a bar of 2% and 22% for predicting no change", "least_change_taken_as_resolved": "4%"}, "mean coordination number": {"bar": "missed, with an error in a change of 13% (15% among films), against a bar of 10% and 69% for predicting no change", "least_change_taken_as_resolved": "17%"}}, "failed": {"Tauc gap, between like materials": "an error in a change of 29%, against a bar of 9% and 24% for predicting no change"}}, "atoms_in_the_cell": {"As": 17, "P": 9, "Sb": 24, "Se": 52}, "density_g_per_cm3": 4.899, "youngs_modulus_gpa": 21.326, "mean_coordination": 2.647, "mean_bond_length_angstrom": 2.552, "formation_energy_ev_per_atom": -0.071, "static_dielectric_constant": 22.415, "refractive_index": 3.535, "tauc_gap_ev": 1.081, "bulk_modulus_gpa": 17.561, "shear_modulus_gpa": 8.217, "electronic_dielectric_constant": 11.752, "hse06_gap_between_levels_at_gamma_ev": 0.959, "failures": [], "structure_from_the_learned_potential": {"cubic_cell_side_angstrom": 14.2, "positions_angstrom": {"As": [[4.638, 9.039, 5.373], [3.023, 8.429, 7.217], [6.179, 2.882, 4.632], [5.194, 4.851, 3.338], [7.111, 14.104, 12.996], [8.656, 0.04, 11.021], [0.359, 5.896, 9.259], [12.82, 4.746, 14.135], [2.062, 10.342, 1.57], [13.678, 7.304, 5.339], [2.879, 3.969, 3.712], [12.794, 1.2, 7.531], [5.165, 5.57, 13.849], [7.803, 9.815, 7.822], [0.43, 13.46, 6.189], [11.253, 5.019, 7.693], [2.574, 8.191, 0.458]], "P": [[1.351, 0.053, 3.174], [5.933, 13.968, 8.832], [7.291, 12.58, 9.908], [3.499, 7.672, 3.78], [8.551, 4.401, 12.44], [6.192, 12.292, 11.788], [4.246, 0.172, 10.188], [4.086, 12.478, 11.276], [4.975, 12.454, 7.444]], "Sb": [[6.498, 9.932, 12.832], [10.649, 8.4, 12.915], [13.265, 9.097, 7.272], [13.361, 0.401, 12.24], [9.387, 0.579, 4.264], [8.532, 8.397, 5.627], [2.935, 13.144, 13.523], [1.234, 4.034, 0.559], [5.237, 1.742, 11.978], [8.088, 12.652, 1.036], [11.057, 11.651, 10.61], [9.366, 2.331, 7.827], [1.437, 11.554, 9.393], [13.072, 8.122, 1.849], [9.29, 4.348, 1.731], [10.799, 12.918, 6.876], [8.133, 8.482, 1.8], [3.49, 2.915, 7.051], [4.743, 12.76, 3.667], [3.475, 7.563, 10.751], [12.273, 13.537, 1.512], [9.323, 7.234, 10.089], [1.103, 2.474, 9.97], [6.136, 4.725, 11.414]], "Se": [[3.266, 3.875, 9.471], [5.606, 3.735, 1.184], [1.699, 9.092, 3.626], [11.404, 2.055, 5.752], [5.873, 11.308, 0.805], [12.283, 6.749, 9.05], [9.179, 2.577, 13.438], [4.274, 9.398, 9.014], [2.909, 1.506, 13.125], [0.945, 1.336, 5.043], [11.891, 4.98, 2.131], [0.028, 3.157, 7.673], [3.307, 9.394, 12.683], [10.408, 1.08, 1.852], [2.622, 5.068, 5.836], [8.585, 6.024, 14.002], [7.758, 2.048, 10.108], [12.41, 9.687, 11.515], [6.903, 7.27, 10.898], [14.021, 1.012, 0.46], [8.51, 3.361, 4.617], [11.358, 13.235, 13.201], [9.016, 10.615, 12.613], [0.783, 12.536, 12.148], [8.473, 6.414, 3.24], [11.304, 1.47, 9.403], [6.873, 11.531, 6.476], [2.905, 5.209, 12.966], [1.957, 13.779, 8.058], [5.976, 3.625, 6.919], [4.894, 14.112, 5.87], [7.659, 10.073, 3.72], [1.527, 5.616, 2.562], [4.608, 8.16, 1.829], [3.503, 0.528, 2.499], [8.486, 14.164, 7.115], [13.227, 7.105, 13.584], [1.666, 12.31, 4.331], [12.244, 9.228, 4.88], [10.157, 10.585, 8.122], [14.135, 4.471, 11.151], [13.96, 10.423, 0.909], [0.927, 7.975, 10.368], [10.777, 9.358, 1.249], [1.482, 10.31, 6.847], [6.137, 7.344, 6.152], [9.051, 6.126, 7.702], [12.2, 5.448, 5.536], [6.913, 14.196, 2.768], [10.608, 12.283, 4.432], [13.139, 12.349, 9.124], [10.213, 4.94, 11.03]]}}, "structure_relaxed_by_dft": {"cubic_cell_side_angstrom": 14.275, "positions_angstrom": {"As": [[4.541, 9.17, 5.375], [2.935, 8.531, 7.237], [6.184, 2.895, 4.7], [5.22, 4.866, 3.32], [7.18, 13.911, 13.224], [8.64, 14.214, 11.146], [0.677, 5.634, 9.382], [13.013, 4.759, 14.158], [1.948, 10.594, 1.737], [13.728, 7.327, 5.452], [2.913, 4.0, 3.904], [12.834, 1.16, 7.64], [5.135, 5.582, 13.888], [7.775, 9.906, 7.828], [0.502, 13.551, 6.209], [11.421, 5.025, 7.803], [2.465, 8.499, 0.486]], "P": [[1.557, 0.19, 3.204], [5.985, 13.988, 8.869], [7.273, 12.582, 9.965], [3.351, 7.772, 3.818], [8.508, 4.388, 12.452], [6.155, 12.284, 11.82], [4.323, 0.309, 10.17], [4.085, 12.706, 11.257], [4.97, 12.546, 7.47]], "Sb": [[6.165, 9.888, 12.979], [10.789, 8.297, 13.059], [13.191, 9.034, 7.443], [13.488, 0.529, 11.686], [9.322, 0.36, 4.126], [8.402, 8.385, 5.677], [2.963, 13.356, 13.509], [1.353, 4.069, 0.604], [5.477, 1.757, 11.958], [8.72, 12.175, 0.431], [11.096, 11.714, 10.946], [9.435, 2.31, 7.618], [1.368, 11.594, 9.551], [13.139, 8.141, 1.883], [9.373, 4.244, 1.595], [10.864, 12.839, 6.798], [8.194, 8.393, 1.892], [3.603, 3.412, 7.506], [5.092, 12.975, 3.685], [3.589, 7.661, 10.819], [12.471, 13.868, 1.157], [9.405, 7.266, 10.096], [1.305, 2.227, 10.364], [6.039, 4.619, 11.387]], "Se": [[3.424, 4.964, 9.613], [5.251, 3.685, 1.157], [1.53, 9.142, 3.64], [11.501, 2.04, 5.82], [6.103, 11.34, 0.81], [12.511, 6.601, 9.201], [9.267, 2.604, 13.497], [4.274, 9.466, 8.993], [3.018, 1.631, 13.053], [1.159, 1.379, 5.164], [11.965, 4.955, 2.024], [0.123, 2.954, 8.017], [3.213, 9.72, 12.803], [10.493, 1.097, 1.829], [2.597, 5.236, 5.94], [8.469, 5.968, 14.08], [7.824, 1.96, 10.186], [12.522, 9.735, 11.748], [7.021, 7.334, 10.951], [13.838, 1.437, 14.131], [8.537, 3.232, 4.632], [11.08, 13.263, 13.285], [8.89, 10.372, 12.649], [0.754, 12.726, 12.219], [8.654, 6.349, 3.299], [11.23, 1.437, 9.404], [6.833, 11.6, 6.456], [2.79, 5.589, 13.188], [1.983, 13.759, 8.203], [6.098, 3.883, 6.929], [4.974, 14.273, 5.938], [7.602, 10.018, 3.754], [1.452, 5.534, 2.715], [4.479, 8.164, 1.842], [3.708, 0.575, 2.497], [8.594, 14.163, 7.086], [13.401, 7.166, 13.683], [1.68, 12.473, 4.33], [12.203, 9.201, 5.037], [10.094, 10.674, 8.173], [0.041, 4.314, 11.32], [13.937, 10.537, 1.053], [1.047, 7.838, 10.415], [10.813, 9.345, 1.252], [1.28, 10.354, 6.955], [5.971, 7.356, 6.046], [9.173, 6.11, 7.748], [12.396, 5.374, 5.621], [7.165, 14.159, 2.566], [10.591, 12.207, 4.343], [13.124, 12.416, 9.334], [10.217, 4.964, 11.113]]}}, "run_times": ["melt and quench on a learned NEP in LAMMPS, and an anneal on PET-MAD-S 1.6, 6 runs (98 to 102 atoms): 790 to 1,196 s each on 4 vCPUs (AMD EPYC, Intel Xeon).", "r²SCAN+rVV10 relaxation in VASP, 6 runs (98 to 102 atoms): 474 to 1,208 s each on 16 vCPUs (AMD EPYC).", "r²SCAN response to a field in VASP, 3 runs (98 to 102 atoms): 988 to 2,747 s each on 16 vCPUs (AMD EPYC, Intel Xeon).", "r²SCAN+rVV10 force constants in VASP, 3 runs (98 to 102 atoms): 450 to 647 s each on 16 vCPUs (AMD EPYC).", "r²SCAN+rVV10 elastic constants in VASP, 6 runs (98 to 102 atoms): 933 to 1,231 s each on 16 vCPUs (AMD EPYC).", "HSE06 levels in VASP, 4 runs (98 to 102 atoms): 139 to 234 s each on 16 vCPUs (AMD EPYC).", "r²SCAN optical spectrum in VASP, 4 runs (98 to 102 atoms): 468 to 942 s each on 16 vCPUs (AMD EPYC).", "r²SCAN response to a field in VASP, with no result: 127 s on 16 vCPUs (AMD EPYC)."]}